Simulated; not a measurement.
{"formula": "CsSnSe3", "space_group": "P-1", "property": "Seebeck coefficient against doping and temperature", "of": {"carriers": "electrons"}, "method": {"name": "Boltzmann equation at a constant relaxation time, on HSE06's bands with spin–orbit coupling, as our own script fitted them to its levels and r²SCAN's", "program": "The DFT code and BoltzTraP2 26.3.1", "known_error": "In our only tests with gaps over 1 eV in r²SCAN, on three oxides and TiCoSb, whose gaps reach 2.2 eV, it fell short of all 14 measured coefficients, typically by a third."}, "notes": ["BoltzTraP2 interpolated the bands from 436 k-points that symmetry leaves distinct, and misses further points near the edges by about 1 meV.", "Each mass is that of one parabolic band with as many electrons and the same conductivity or Seebeck coefficient.", "While one sign of carrier conducts, the coefficient depends on how the relaxation time changes with energy, and not on its length. The second set of values has scattering in proportion to the density of states, which in doped crystals missed measurements by more, nearly always falling short, and sometimes had the wrong sign.", "Doping only moves the Fermi level in the static crystal's bands, which is crude at 10²¹ per cm³. Phonon drag and polarons are left out, and whether the crystal can be so doped or so heated isn't calculated.", "The remaining notes are on the crystal's structure and ground state.", "The gap in r²SCAN+rVV10 is typically 20 to 30% too narrow, by our tests."], "caution": "Some of these results are doubtful; see the notes after them.", "values": {"net_doping_per_cm3": [1e+18, 1e+19, 1e+20, 1e+21], "seebeck_coefficient_microvolt_per_K": {"300 K": [-458, -264, -105, -33], "600 K": [-562, -366, -186, -66], "900 K": [-629, -431, -243, -95]}, "seebeck_coefficient_with_scattering_by_density_of_states_microvolt_per_K": {"300 K": [-400, -210, -58, -11], "600 K": [-490, -294, -113, -31], "900 K": [-549, -352, -164, -56]}, "seebeck_coefficient_by_axis_microvolt_per_K": {"best conducting": {"300 K": [-459, -266, -107, -40], "600 K": [-567, -370, -191, -78], "900 K": [-638, -440, -253, -107]}, "second": {"300 K": [-458, -265, -108, -13], "600 K": [-565, -368, -186, -28], "900 K": [-619, -421, -228, -48]}, "third": {"300 K": [-448, -254, -84, -2], "600 K": [-527, -330, -142, -12], "900 K": [-576, -378, -185, -34]}}, "conductivity_over_relaxation_time_1e18_per_ohm_m_s": {"300 K": [0.047, 0.46, 4.4, 29], "600 K": [0.042, 0.42, 4.0, 28], "900 K": [0.037, 0.37, 3.5, 27]}, "conductivity_over_relaxation_time_by_axis_1e18_per_ohm_m_s": {"best conducting": {"300 K": [0.094, 0.93, 8.9, 66], "600 K": [0.086, 0.86, 8.2, 65], "900 K": [0.078, 0.78, 7.5, 63]}, "second": {"300 K": [0.03, 0.29, 2.8, 18], "600 K": [0.027, 0.27, 2.6, 15], "900 K": [0.024, 0.24, 2.2, 13]}, "third": {"300 K": [0.016, 0.16, 1.4, 3.2], "600 K": [0.013, 0.12, 1.0, 3.1], "900 K": [0.0089, 0.088, 0.76, 2.9]}}, "fermi_level_above_the_conduction_band_bottom_eV": {"300 K": [-0.07, -0.01, 0.09, 0.32], "600 K": [-0.2, -0.08, 0.06, 0.31], "900 K": [-0.37, -0.19, 0.01, 0.29]}, "conductivity_mass_in_electron_masses": {"300 K": [0.61, 0.61, 0.65, 0.98], "600 K": [0.67, 0.68, 0.71, 1.0], "900 K": [0.76, 0.77, 0.8, 1.1]}, "seebeck_mass_in_electron_masses": {"300 K": [0.76, 0.76, 0.82, 1.1], "600 K": [0.85, 0.86, 0.91, 1.1], "900 K": [0.95, 0.95, 0.99, 1.1]}, "highest_power_factor_over_relaxation_time_1e10_W_per_m_K2_s": {"300 K": 5.0, "600 K": 16, "900 K": 27}, "doping_at_that_power_factor_per_cm3": {"300 K": 4e+20, "600 K": 3e+20, "900 K": 4e+20}, "seebeck_coefficient_at_that_power_factor_microvolt_per_K": {"300 K": -60, "600 K": -118, "900 K": -142}, "with_a_coefficient_of_at_least_100_microvolt_per_K": {"highest_power_factor_over_relaxation_time_1e10_W_per_m_K2_s": {"300 K": 4.8}, "doping_at_that_power_factor_per_cm3": {"300 K": 8e+19}, "seebeck_coefficient_at_that_power_factor_microvolt_per_K": {"300 K": -117}}, "gap_of_these_bands_eV": 1.89}, "structure": {"cell": {"a": 7.13, "b": 7.112, "c": 8.08, "alpha": 93.55, "beta": 115.83, "gamma": 109.27}, "sites": [["Cs", "2i", 0.231, 0.1892, 0.3693], ["Sn", "2i", 0.2236, 0.5143, 0.9271], ["Se", "2i", 0.1851, 0.6228, 0.6148], ["Se", "2i", 0.228, 0.6986, 0.2115], ["Se", "2i", 0.3358, 0.2091, 0.9476]], "relaxed_in": "r²SCAN+rVV10", "starting_structure": "a calculated one from the Materials Project"}, "ground_state": {"method": "r²SCAN+rVV10", "program": "dft", "energy_above_hull_meV_per_atom": 0, "magnetic_order": "none"}, "notes_on_the_results": {"notes": ["The bands are r²SCAN's, corrected by a fit to HSE06's own levels at 49 k-points. Near the edges the fit misses a point that is left out of it by about 12 meV, on average.", "The bands have a gap of 1.89 eV, against a gap of 1.34 eV in r²SCAN with spin–orbit coupling.", "Within 0.3 eV of their bottom, the conduction bands have minima at the zone-boundary point k = (0, 0.5, 0) (one valley). Here k is in the reciprocal axes of the conventional cell. Valleys with a barrier of under 15 meV between them count as one.", "The values without an axis are for grains of all orientations side by side. In so low a symmetry the axes are the conductivity's principal ones, which are found anew at each doping and temperature. It can conduct under 5% as well along the third as it does at best, so the coefficient there is of little use.", "The highest power factor is sought among the dopings of 10¹⁷ to 10²¹ per cm³ that give the coefficient the carriers' own sign, and leave the Fermi level within 0.5 eV of the gap. At 300 K its coefficient is under 100 μV/K in size, so the carriers' own conduction of heat would leave a poor thermoelectric."]}, "run_times": {"this_property": ["r²SCAN single point, 2 runs (10 atoms): 12 s (36 k-points) and 38 s (144 k-points) on 4 vCPUs (Intel Xeon 6975P-C).", "r²SCAN single point with band energies, 3 runs (10 atoms, 36 k-points): from 12 s (bands at 15 k-points) to 54 s (bands at 146 k-points) on 4 vCPUs (Intel Xeon), summing to 1.9 min.", "r²SCAN+SOC single point with band energies, 7 runs (10 atoms, 36 k-points): from 10 s (bands at 7 k-points) to 74 s (bands at 101 k-points) on 16 vCPUs, summing to 4.8 min.", "Gaussian-process model of a hybrid's correction to the bands, 4 runs: 3 s each on 4 vCPUs (Intel Xeon), summing to 12 s.", "HSE06+SOC single point with band energies, 3 runs (10 atoms, 12 k-points, light settings): from 83 s to 5.1 min (both of those: bands at 12 k-points) on 16 vCPUs, summing to 9.7 min.", "BoltzTraP2, band interpolation and Boltzmann transport (10 atoms, 9 bands, 436 irreducible k-points): 6 s on 4 vCPUs (Intel Xeon).", "BoltzTraP2, band interpolation and search for valleys (10 atoms, 9 bands, 436 irreducible k-points): 4 s on 4 vCPUs (Intel Xeon).", "Together these used 4.1 vCPU-hours."]}}